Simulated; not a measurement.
{"formula": "GaCr3S5", "space_group": "P1", "property": "phonon spectrum", "method": {"name": "harmonic phonons by finite displacements in r²SCAN", "program": "Our DFT code for the forces and phonopy 4.13 for the interpolation, with our own scripts for the force constants and sums", "known_error": "In our tests of r²SCAN, 11 of 136 crystals with a measured structure had an imaginary mode, and in 7 crystals whose lowest mode was at 20i to 73i cm⁻¹, VASP's lay within 9 cm⁻¹ of it."}, "notes": ["The force constants are from frozen waves at 8 distinct wavevectors, on a superlattice that is at least 6 Å across.", "The LO–TO splitting is from Born charges and ε∞ found by perturbation theory in our DFT code with PBEsol+U, on the crystal as relaxed in PBEsol+U, with a U of 2.8 eV on Cr, so the longitudinal modes and the highest frequency are less sure than the rest.", "The optical frequencies at Γ are without the shift of the longitudinal modes.", "The zone's boundary is listed only where a wave doubles the cell.", "The forces are those of its calculated ferrimagnetic order at 0 K.", "The dispersion's lines are in the reciprocal axes of the conventional cell, and run from Γ up to the wave that doubles the primitive cell. A point with * is interpolated, which is least sure for the lowest branches, and can make a real mode imaginary. At ζ = 0 the longitudinal modes have their shift for that direction. On a superlattice under 10 Å across, a low mode with * can be off by half or more, as one was in our test of HfVGe.", "A negative frequency is an imaginary one.", "Wavevectors q are in the reciprocal axes of the conventional cell.", "The remaining notes are on the crystal's structure and ground state.", "r²SCAN can choose the wrong magnetic order, or give one to a crystal that really has none."], "caution": "Some of these results are doubtful; see the notes after them.", "values": {"has_imaginary_modes": true, "most_imaginary_frequency_cm-1": -39, "most_imaginary_at": "q = (1/2, 0, 0)", "highest_frequency_cm-1": 392, "optical_frequencies_at_gamma_cm-1": [36, 40, 57, 72, 76, 89, 91, 104, 106, 107, 119, 136, 146, 147, 158, 166, 170, 182, 201, 218, 221, 241, 247, 252, 253, 261, 266, 278, 281, 289, 292, 295, 300, 301, 304, 307, 312, 316, 319, 321, 327, 329, 335, 341, 342, 344, 348, 357, 368, 381, 384], "highest_longitudinal_frequency_at_gamma_cm-1": 387, "frequencies_at_zone_boundary_cm-1": {"q = (1/2, 0, 0)": [-39, -30, 63, 67, 86, 90, 134, 143, 152, 158, 160, 162, 164, 167, 172, 174, 179, 187, 199, 209, 219, 227, 231, 235, 243, 249, 252, 254, 264, 270, 274, 286, 290, 293, 300, 301, 302, 307, 308, 313, 314, 315, 320, 320, 324, 326, 327, 330, 335, 340, 342, 345, 353, 365], "q = (1/2, 1/2, 0)": [-39, -29, 64, 66, 87, 88, 133, 145, 148, 153, 158, 161, 164, 169, 177, 180, 183, 187, 192, 209, 217, 227, 233, 236, 242, 248, 251, 254, 263, 275, 278, 288, 290, 292, 298, 300, 302, 303, 309, 311, 312, 315, 319, 322, 324, 327, 328, 329, 336, 340, 344, 347, 352, 364], "q = (1/2, 0, 1/2)": [-39, -29, 63, 67, 86, 90, 133, 145, 147, 154, 157, 164, 168, 168, 174, 179, 182, 187, 193, 210, 217, 226, 231, 237, 242, 246, 250, 256, 263, 276, 276, 287, 291, 294, 298, 300, 301, 302, 310, 310, 312, 318, 319, 320, 324, 327, 328, 329, 334, 340, 345, 347, 352, 365], "q = (1/2, 1/2, 1/2)": [-39, -29, 65, 66, 84, 92, 134, 144, 150, 155, 159, 162, 165, 168, 172, 177, 181, 187, 197, 209, 218, 227, 231, 238, 240, 248, 251, 255, 265, 271, 275, 288, 289, 295, 296, 301, 303, 307, 311, 312, 314, 317, 319, 320, 324, 325, 327, 330, 334, 341, 343, 345, 352, 365], "q = (0, 0, 1/2)": [21, 34, 37, 51, 61, 63, 66, 78, 82, 90, 97, 101, 103, 123, 136, 147, 151, 153, 154, 175, 187, 192, 216, 226, 242, 244, 250, 258, 265, 270, 279, 280, 285, 295, 298, 299, 302, 305, 308, 312, 316, 319, 321, 326, 334, 335, 340, 342, 348, 355, 362, 370, 386, 392], "q = (0, 1/2, 0)": [28, 34, 36, 46, 53, 67, 70, 80, 82, 92, 94, 101, 106, 126, 131, 144, 148, 157, 164, 176, 183, 204, 208, 233, 239, 243, 250, 258, 264, 268, 278, 281, 285, 294, 296, 300, 303, 304, 306, 312, 316, 318, 319, 326, 329, 335, 342, 346, 349, 359, 363, 368, 379, 385], "q = (0, 1/2, 1/2)": [31, 35, 38, 44, 58, 62, 77, 79, 79, 92, 97, 103, 116, 129, 138, 145, 151, 157, 159, 167, 176, 189, 213, 231, 241, 242, 248, 253, 264, 277, 280, 280, 289, 295, 297, 300, 302, 305, 307, 312, 317, 318, 318, 328, 331, 335, 342, 345, 347, 348, 362, 372, 384, 391]}, "dispersion_cm-1": {"(ζ, 0, 0)": {"ζ = 0": [0, 0, 0, 36, 46, 58, 72, 76, 89, 91, 106, 107, 108, 120, 136, 146, 147, 158, 167, 170, 182, 201, 218, 221, 242, 248, 252, 253, 262, 267, 279, 281, 289, 292, 295, 300, 302, 304, 307, 316, 319, 321, 326, 327, 329, 335, 341, 344, 347, 356, 358, 367, 381, 384], "ζ = 1/4*": [-5, 23, 55, 59, 76, 87, 91, 102, 122, 126, 134, 149, 152, 156, 161, 165, 172, 178, 186, 191, 203, 208, 222, 225, 235, 237, 244, 255, 261, 270, 280, 283, 286, 291, 297, 301, 308, 310, 312, 315, 318, 318, 320, 322, 326, 329, 333, 336, 343, 348, 350, 353, 362, 378], "ζ = 1/2": [-39, -30, 63, 67, 86, 90, 134, 143, 152, 158, 160, 162, 164, 167, 172, 174, 179, 187, 199, 209, 219, 227, 231, 235, 243, 249, 252, 254, 264, 270, 274, 286, 290, 293, 300, 301, 302, 307, 308, 313, 314, 315, 320, 320, 324, 326, 327, 330, 335, 340, 342, 345, 353, 365]}, "(0, ζ, 0)": {"ζ = 0": [0, 0, 0, 36, 41, 61, 73, 76, 89, 94, 104, 107, 108, 123, 138, 146, 149, 158, 167, 171, 182, 202, 218, 222, 241, 247, 252, 254, 261, 266, 279, 281, 289, 292, 295, 300, 301, 304, 307, 312, 317, 319, 321, 327, 329, 338, 341, 342, 344, 355, 361, 368, 381, 385], "ζ = 1/4*": [21, 24, 36, 41, 43, 55, 77, 77, 84, 88, 101, 107, 114, 119, 132, 146, 153, 157, 162, 176, 181, 202, 213, 229, 242, 244, 250, 257, 263, 267, 278, 281, 286, 295, 296, 298, 303, 304, 307, 312, 317, 319, 319, 326, 329, 336, 342, 344, 348, 356, 362, 368, 380, 385], "ζ = 1/2": [28, 34, 36, 46, 53, 67, 70, 80, 82, 92, 94, 101, 106, 126, 131, 144, 148, 157, 164, 176, 183, 204, 208, 233, 239, 243, 250, 258, 264, 268, 278, 281, 285, 294, 296, 300, 303, 304, 306, 312, 316, 318, 319, 326, 329, 335, 342, 346, 349, 359, 363, 368, 379, 385]}, "(0, 0, ζ)": {"ζ = 0": [0, 0, 0, 36, 41, 57, 73, 79, 89, 91, 104, 106, 107, 119, 136, 146, 147, 158, 168, 170, 183, 201, 218, 221, 241, 247, 252, 253, 261, 266, 281, 281, 289, 292, 295, 300, 301, 304, 307, 312, 317, 319, 321, 328, 330, 336, 341, 342, 344, 356, 364, 368, 384, 387], "ζ = 1/4*": [17, 26, 36, 38, 44, 60, 74, 78, 85, 90, 93, 105, 117, 119, 130, 147, 150, 156, 162, 174, 184, 196, 217, 224, 242, 246, 250, 255, 265, 268, 280, 281, 287, 294, 296, 299, 301, 304, 307, 312, 317, 319, 322, 326, 332, 335, 341, 342, 346, 355, 363, 369, 384, 390], "ζ = 1/2": [21, 34, 37, 51, 61, 63, 66, 78, 82, 90, 97, 101, 103, 123, 136, 147, 151, 153, 154, 175, 187, 192, 216, 226, 242, 244, 250, 258, 265, 270, 279, 280, 285, 295, 298, 299, 302, 305, 308, 312, 316, 319, 321, 326, 334, 335, 340, 342, 348, 355, 362, 370, 386, 392]}}, "density_of_states": {"bin_width_cm-1": 20, "percent_of_modes": [0, 2, 2, 4, 4, 3, 4, 6, 7, 4, 4, 5, 6, 6, 8, 12, 11, 7, 3, 1], "percent_imaginary": 1.6}, "mean_frequency_cm-1": null, "zero_point_energy_meV_per_atom": null, "vibrational_entropy_J_per_K_mol_atoms": null, "isochoric_heat_capacity_J_per_K_mol_atoms": null}, "structure": {"cell": {"a": 3.474, "b": 9.839, "c": 10.857, "alpha": 106.14, "beta": 99.16, "gamma": 99.99}, "sites": [["Ga", "1a", 0, 0, 0], ["Ga", "1a", 0.4084, 0.3085, 0.4071], ["Cr", "1a", 0.1941, 0.6491, 0.2005], ["Cr", "1a", 0.4588, 0.3972, 0.9849], ["Cr", "1a", 0.4752, 0.5945, 0.8162], ["Cr", "1a", 0.6972, 0.1546, 0.7037], ["Cr", "1a", 0.9197, 0.7141, 0.5892], ["Cr", "1a", 0.9408, 0.9109, 0.4319], ["S", "1a", 0.0227, 0.3842, 0.1261], ["S", "1a", 0.0582, 0.7634, 0.8207], ["S", "1a", 0.1255, 0.1662, 0.551], ["S", "1a", 0.2696, 0.1454, 0.8565], ["S", "1a", 0.3363, 0.5445, 0.5843], ["S", "1a", 0.3688, 0.9131, 0.2858], ["S", "1a", 0.5152, 0.8942, 0.5973], ["S", "1a", 0.6225, 0.6559, 0.0517], ["S", "1a", 0.7713, 0.6516, 0.3526], ["S", "1a", 0.8818, 0.4141, 0.8143]], "relaxed_in": "r²SCAN", "starting_structure": "a guess, made by putting other elements into another crystal's structure, and relaxing or resizing it with learned potentials"}, "ground_state": {"method": "r²SCAN", "program": "our DFT code", "energy_above_hull_meV_per_atom": 80, "magnetic_order": "ferrimagnetic", "kind_of_order_is_decided_in_this_method": false}, "notes_on_the_results": {"notes": ["There are imaginary modes at 4 of the 8 wavevectors that were calculated. The lowest calculated mode is 39i cm⁻¹ at q = (1/2, 0, 0). It has 99% of its kinetic energy on Ga. Ga moves furthest. So the crystal would distort at 0 K, unless zero-point motion prevents it. Heat can make such a structure stable, which harmonic phonons can't show.", "The sums over the modes don't count as values, since they need every mode to be real. With every imaginary mode, which is 1.6% of all, taken as a real one of the same size, the sums over the zone give a mean frequency of 231 cm⁻¹, a zero-point energy of 42.9 meV per atom, and at 298 K an entropy of 27.5 and a heat capacity of 22.2 J/(K·mol of atoms).", "The remaining notes are on the crystal's structure and ground state.", "The crystal's relaxation began in space group C2/m with 18 atoms in the primitive cell, and didn't keep that symmetry.", "The magnetic order is undecided, since the order that was lowest in rougher runs has no final run on this structure.", "The pattern of the opposed spins is in doubt, since the order that was lowest in rougher runs seems to lack a change of structure by which the ground state gained.", "Without a U, the gap in r²SCAN of a compound with moments on an open d shell can be several times too narrow."]}, "run_times": {"this_property": ["Our DFT code, r²SCAN single point, 487 runs (spin-polarised): from 54 s (18 atoms, 192 k-points) to 5.3 min (36 atoms, 96 k-points) on 16 vCPUs, summing to 18 h.", "Our DFT code, PBEsol+U single point, 4 runs (spin-polarised): from 27 s (36 atoms, 18 k-points) to 49 s (36 atoms, 64 k-points) on 16 vCPUs (Intel Xeon), summing to 2.4 min.", "Our DFT code, PBEsol+U relaxation (36 atoms, 36 k-points, spin-polarised, 6 steps): 61 s on 16 vCPUs (Intel Xeon).", "Our DFT code, PBEsol+U single point with band energies, 3 runs (18 atoms, 132 k-points, spin-polarised): from 40 s (bands at 68 k-points) to 91 s (bands at 199 k-points) on 16 vCPUs (Intel Xeon), summing to 3.0 min.", "Our DFT code, PBEsol+U DFPT permittivity and Born charges with their ground state (18 atoms, 81 k-points, further k-points of its own for the field's response, spin-polarised): 3.1 min on 16 vCPUs (Intel Xeon).", "phonopy, phonon spectrum and thermal properties from given force constants (18 atoms): 7 s on 4 vCPUs (AMD EPYC).", "phonopy, phonon density of states from given force constants (18 atoms): 3 s on 4 vCPUs (AMD EPYC).", "phonopy, phonon dispersion from given force constants (18 atoms): 1 s on 4 vCPUs (AMD EPYC).", "Together these used 292 vCPU-hours."]}}